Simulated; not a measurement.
{"formula": "BaNiSn3", "space_group": "I4mm", "property": "surface energy and work function", "of": {"face": "(0 0 1)", "terminations": ["half a plane of Ba, with Sn at 0.81 Å beneath it as cut", "half a plane of Ba, with Ni at 1.74 Å beneath it as cut"]}, "method": {"name": "r²SCAN on a slab", "program": "dft", "known_error": "In our r²SCAN tests, work functions were 0.2 eV too low on average and up to 0.7 (37 faces of 16 crystals), and five elements' mean surface energies within 21% of measurement; compounds' are untested."}, "notes": ["The slab has no spin, so any moment that Ni would take up at the face is left out.", "The surface stress is rough: in our test on one face of a metal, it went from 0.8 to 1.9 N/m with the mesh and the thickness.", "The cut leaves half of one plane on each side, and a face that ends in a whole plane can have very different values.", "The cut breaks 25.7 Ba–Sn (3.51 to 3.67 Å), 10.7 Ba–Ni (3.75 to 3.83 Å) and 4.3 Ni–Sn (2.55 Å) bonds per nm², for the two new faces together.", "The slab's two sides differ, so its energy and stress are their means, and any pair of numbers is in the order of the terminations.", "The slab is bare and stoichiometric. A learned potential (PET-OMat) chose its cut and starting positions, from which r²SCAN relaxed it, with its middle held. A reconstruction may have been missed, and no other thickness was tried.", "The values leave out spin–orbit coupling."], "values": {"mean_surface_energy_J_per_m2": 0.84, "work_function_eV": [2.62, 1.54], "mean_tensile_surface_stress_averaged_over_directions_N_per_m": 0.1, "outer_atoms_move_out_from_slab_middle_A": [{"Ba": -0.12}, {"Ba": -0.38}]}, "structure": {"cell": {"a": 4.833, "c": 10.971}, "sites": [["Ba", "2a", 0, 0, 0], ["Ni", "2a", 0, 0, 0.3417], ["Sn", "2a", 0, 0, 0.5739], ["Sn", "4b", 0, 0.5, 0.2512]], "relaxed_in": "r²SCAN", "starting_structure": "a calculated one from the Materials Project", "slab": {"atoms": 30, "thickness_A": 16.5, "surface_cell": {"a": 6.84, "b": 6.84, "gamma": 90.0}}}, "ground_state": {"method": "r²SCAN", "program": "dft", "energy_above_hull_meV_per_atom": 10, "magnetic_order": "none"}, "notes_on_the_results": {"notes": ["Another cut of this face gives 0.75 J/m², as the mean of its two sides."]}, "run_times": {"this_property": ["The learned potential PET-OMat, first guess at the structure, which DFT may not use (5 atoms): 9 s on 4 vCPUs (AMD EPYC).", "The learned potential PET-OMat, screening and relaxations of candidate slabs, 4 runs (at most 112 atoms): from 19 s (1 face) to 2.8 min (12 faces) on 16 vCPUs, summing to 4.4 min.", "r²SCAN relaxation in a fixed cell, 5 runs (cell with vacuum): from 16 s (15 atoms, 64 k-points, 5 steps) to 2.2 min (40 atoms, 24 k-points, 5 steps) on 16 vCPUs (AMD EPYC), summing to 5.4 min.", "r²SCAN single point, 8 runs: from 20 s (15 atoms, 144 k-points, cell with vacuum) to 2.3 min (40 atoms, 54 k-points, cell with vacuum) on 16 vCPUs (AMD EPYC), summing to 7.6 min.", "r²SCAN single point, 2 runs (5 atoms): 32 s (12×12×12 k-mesh) and 99 s (2,160 k-points) on 4 vCPUs (AMD EPYC).", "Together these used 4.8 vCPU-hours.", "These runs were for 5 cuts of its faces together."]}}